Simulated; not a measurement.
{"formula": "Y4Ti3SnO14", "space_group": "R-3m", "property": "band gap under pressure", "method": {"name": "r²SCAN, from cells of slightly less and more volume with the shape and atoms relaxed, at 0 K", "program": "dft", "known_error": "In our tests of r²SCAN on nine mostly stiff crystals without moments, the gap's dE/d ln V was on average 1.0 eV from the measured one and its dE/dP 7 meV per GPa, though a soft crystal's error per GPa can be many times that."}, "notes": ["The slopes leave out spin–orbit coupling, which can change them.", "The remaining notes are on the crystal's structure and ground state.", "In a wide-gap oxide of Ti, V, Nb, Ta, Mo or W, the gap in r²SCAN is typically 0 to 15% below the measured edge of absorption, by our tests."], "structure": {"cell": {"a": 7.197, "c": 17.6}, "sites": [["Y", "3a", 0, 0, 0], ["Y", "9d", 0.5, 0, 0.5], ["Ti", "9e", 0.5, 0, 0], ["Sn", "3b", 0, 0, 0.5], ["O", "6c", 0, 0, 0.1241], ["O", "18h", 0.1353, 0.8647, 0.69], ["O", "18h", 0.1437, 0.8563, 0.4439]], "relaxed_in": "r²SCAN", "starting_structure": "a calculated one from the Materials Project"}, "values": {"gap_slope_with_pressure_meV_per_GPa": 8.7, "gap_slope_with_log_volume_eV": -1.73, "least_direct_gap_slope_with_log_volume_eV": -1.28, "hydrostatic_bulk_modulus_GPa": 198}, "ground_state": {"method": "r²SCAN", "program": "dft", "energy_above_hull_meV_per_atom": 10, "band_gap_eV": 3.51, "band_gap_with_spin_orbit_eV": 3.5, "magnetic_order": "none"}, "notes_on_the_results": {"notes": ["With 2% less and more volume (steps of 0.02 in ln V), and the shape and atoms relaxed, the pressure changes by +4.13 and −3.79 GPa, which is a bulk modulus of 198 GPa. Each 1% of volume changes a by 0.30% and c by 0.39%.", "The r²SCAN gap changes by +34 meV when squeezed and by −35 meV when stretched, so dE/d ln V is −1.73 eV and dE/dP is 8.7 meV per GPa.", "The least direct gap changes by +25 meV when squeezed and by −27 meV when stretched, so its dE/d ln V is −1.28 eV and its dE/dP is 6.5 meV per GPa."]}, "run_times": {"this_property": ["r²SCAN relaxation in a fixed cell, 5 runs (22 atoms, 196 k-points): from 11 s (1 step) to 16 s (3 steps) on 16 vCPUs (AMD EPYC), summing to 66 s.", "r²SCAN single point with band energies, 3 runs (22 atoms, 50 k-points, bands at 14 k-points): 13 to 14 s each on 4 vCPUs (AMD EPYC), summing to 41 s.", "Together these used 20 vCPU-minutes."]}}